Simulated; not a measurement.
{"formula": "CuFe2S3", "space_group": "Pnma", "property": "the elastic constants, and the bulk, shear and Young's moduli", "method": {"name": "small strains, starting from the crystal as relaxed in MS2", "program": "VASP 6.6.1", "run_in": "MS2", "as_run": ["VASP strained the relaxed crystal, in MS2."], "in_general": "The cell is strained slightly along each independent direction, its atoms are relaxed, and the elastic constants are read from the stresses, in the ground state's own method and magnetic order. The moduli are Hill's means for a dense polycrystal at 0 K. They say how a perfect crystal gives at first, and nothing of when it yields or breaks. Our DFT code, VASP or ABINIT gives the forces and stresses, and our own scripts fit the constants to them. Outside our DFT code they also relax the atoms, and they correct VASP's stress for its cutoff."}, "notes": ["VASP strained the relaxed crystal, in MS2."], "structure": {"cell": {"a": 6.221, "b": 10.974, "c": 6.406}, "sites": [["Cu", "4c", 0.115, 0.25, 0.0792], ["Fe", "8d", 0.1281, 0.0856, 0.5831], ["S", "4c", 0.2501, 0.25, 0.4096], ["S", "8d", 0.2395, 0.5846, 0.4099]], "relaxed_in": "MS2", "starting_structure": "a measured one from the Crystallography Open Database"}, "values": {"bulk_modulus_in_GPa": 68, "shear_modulus_in_GPa": 23, "Young's_modulus_in_GPa": 63}, "notes_on_the_results": {"notes": ["Elastic constants in GPa (atoms relaxed under strains of about 1%, x along a and y in the plane of a and b): C₁₁ = 109, C₁₂ = 47.3, C₁₃ = 48.9, C₂₂ = 101, C₂₃ = 52.7, C₃₃ = 104, C₄₄ = 23.4, C₅₅ = 22.1, C₆₆ = 17.9.", "A polycrystal, by Hill's mean: bulk modulus 67.9 GPa, shear modulus 23.3 GPa, Young's modulus 62.8 GPa, Poisson's ratio 0.35."]}, "run_times": {"this_calculation": ["The learned potential PET-OMat, finite-difference Hessian to precondition DFT's relaxation, 7 runs (24 atoms): 11 s each on 4 vCPUs (Intel Xeon), summing to 77 s.", "VASP, MS2 relaxation in a fixed cell for the elastic constants, 7 runs (24 atoms, 120 k-points, spin-polarised): from 83 min (5 steps) to 7.2 h (12 steps) on 32 vCPUs, summing to 24 h.", "Together these used 757 vCPU-hours."]}}